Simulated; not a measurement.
{"step": "AlH(N(CH3)2)* → AlH* + N(CH3)2*", "face": "NiAl(110)", "about": "Part of a network of reactions for the thermal atomic layer deposition of NiAl on itself. The slab was cut from the crystal at rev-vdW-DF2's lattice (a = 2.881 Å), and is 6.2 Å thick, with its lowest 50% of atoms held and Al and Ni outermost. In rev-vdW-DF2 it had the lowest surface energy of 8 endings of 5 low-index faces that aren't polar, each in its smallest cell, at chemical potentials midway between those of the film's equilibria with its two neighbouring solids. In rev-vdW-DF2's tests of this slab with Cl, CO and an adatom, a finer k-mesh than the energies' moved an energy of adsorption by up to 0.02 eV (1.2%), a wider cell (where the site was the same) by 0.01 eV (1.1%), and more held layers by 0.04 eV (2.9%), where the percentages are of those energies' mean size.", "method": "Plane-wave PAW DFT in our DFT code. rev-vdW-DF2 made the structures and vibrations, from starts that learned potentials proposed, and r²SCAN+rVV10, optB88-vdW and RPBE are single points on those structures. optB88-vdW is close kin to rev-vdW-DF2, so their agreement shows little, and RPBE has no dispersion, so it binds large fragments too weakly. A star marks what is adsorbed. Each fragment is alone in its cell on a clean face, where a film that grows is crowded and rough. Energies are electronic, with no zero-point energy unless they say so. The slab is Al32Ni32, with its lowest 32 atoms held, in a cell of 0.94 nm² by 22.5 Å, with a dipole correction. Its k-mesh is 2×2 shifted for structures and 3×3 for energies, which are extrapolated from a Gaussian smearing of 0.2 eV. Each energy had a search for lower electronic states. rev-vdW-DF2's also tested for a magnet, and the other methods have spin only where it found one. Wavenumbers are with the slab held still, so by the reduced mass the stretch of a bond to one of its atoms is too low, by up to about half where that atom is much the lighter. Reactants and products are each at their lowest found, and apart, from runs that aren't among those timed here. Atoms count as bonded within 1.22 times the sum of their covalent radii plus 0.1 Å, and hollows of different stacking aren't told apart.", "search": "The learned potential PET-MAD began 18 scans and 40 guesses with the bonds half made, and refined the lowest, which it also tried at 24 other places. Another learned potential climbed from 32 copies of the lowest tops. DFT tried 3 of the lowest paths, and a lower one may exist. Moves between sites and conformers are taken to be faster than the step. One calculator jumped between all these structures, which is the likely cause of any warning on its trajectory's energy.", "known_errors": ["Against 15 barriers of small molecules on Ru, Rh, Ir and NiAl, derived from measurements (three are those of functionals that match molecular beams, one of them RPBE), the mean absolute error was 0.41 eV (46% of the mean size) in rev-vdW-DF2, 0.50 (55%) in r²SCAN+rVV10, 0.35 (39%) in optB88-vdW and 0.16 (18%) in RPBE. On average rev-vdW-DF2 put the 7 from the gas 0.56 eV (77%) too low, the 5 splittings on the surface 0.29 eV (31%) too low and the 3 recombinations 0.28 eV (22%) too high. In rev-vdW-DF2, 29 differences between them of over 0.2 eV (0.87 on average) were 58% off, and 86% had the right sign. So rev-vdW-DF2 missed our pass mark (0.2 eV and 25%, with differences under 50% off and 85% right in sign). RPBE met it. Trends between faces are barely tested. No measured case had a halogen, a precursor or a large ligand, or was on Mo or a silicide.", "In all 26 whole reactions that were checked against tabulated enthalpies (of metal halides, carbonyls and RuO₄), all four methods put the way from the gaseous precursor to the film too far uphill, by a mean 1.6 to 1.9 eV a molecule (47% to 57% of the mean size). Their spread doesn't show this error, and how it's shared among the steps is unknown.", "A random 162 steps were searched again on PET-MAD alone, about three times as hard and from another seed. In rev-vdW-DF2 its top was over 0.1 eV lower (about 14% of a typical barrier) in 24, and that much higher in 11. Only 10 of the lower ones were converged saddles that lead to the products, and those were at most 0.5 eV lower.", "As a test of the program alone, VASP made r²SCAN+rVV10 single points on the same structures for 1099 steps of smaller fragments without spin. Its barriers differed from our DFT code's by a mean 0.004 eV (0.6% of their mean size), and by at most 0.03."], "outcome": "The top is a saddle that was converged on DFT's forces, with a negative curvature along its mode. DFT relaxations from its two sides gave the structures before and after it. Those could stop at 0.05 eV/Å, so either may be a shelf and no true minimum.", "top_above_the_reactants_eV": {"rev-vdW-DF2": 1.01, "r²SCAN+rVV10": 1.01, "optB88-vdW": 1.05, "RPBE": 1.11, "range": "0.10 eV, 10% of their mean size (0.04 eV without RPBE)"}, "reaction_energy_eV": {"rev-vdW-DF2": 0.78, "r²SCAN+rVV10": 0.83, "optB88-vdW": 0.79, "RPBE": 0.83, "range": "0.05 eV, 6% of their mean size (0.05 eV without RPBE)", "signs": "agree"}, "rates": {"about": "By transition-state theory, at kT/h over the highest in free energy of the top and the two sides, with no tunnelling, diffusion or count of equivalent paths. Where two fragments meet, a constant is per site, and is to be multiplied by both coverages. The adsorbate's atoms vibrate harmonically on a rigid slab, with imaginary modes and those under 50 cm⁻¹ raised to that, which understates the entropy of what is loosely bound.", "°C": [200, 300, 400], "forward": {"rev-vdW-DF2_zero_point_change_to_the_top_eV": -0.04, "rev-vdW-DF2_prefactor_over_the_top_at_300_°C_per_s": "2.6e+12", "log10_rate_constant_per_s": {"rev-vdW-DF2": [2.1, 3.9, 5.2], "r²SCAN+rVV10": [2.1, 3.9, 5.2], "optB88-vdW": [1.6, 3.5, 4.9], "RPBE": [0.9, 3.0, 4.4], "range": [1.2, 0.9, 0.8], "range_without_RPBE": [0.5, 0.4, 0.3]}}, "backward": {"rev-vdW-DF2_zero_point_change_to_the_top_eV": 0.0, "rev-vdW-DF2_prefactor_over_the_top_at_300_°C_per_s": "2.1e+12", "log10_rate_constant_per_s": {"rev-vdW-DF2": [9.9, 10.3, 10.6], "r²SCAN+rVV10": [10.4, 10.7, 11.0], "optB88-vdW": [9.5, 10.0, 10.4], "RPBE": [9.3, 9.8, 10.2], "range": [1.1, 0.9, 0.8], "range_without_RPBE": [0.9, 0.7, 0.6]}}}, "in_rev-vdW-DF2": {"apart": {"AlH(N(CH3)2)*": "Al to 2 Al and 2 Ni; N to 1 Al", "AlH*": "Al to 2 Al and 2 Ni", "N(CH3)2*": "N to 2 Al"}, "along_the_path": {"before": {"eV_against_the_top_on_the_structures_mesh": -1.01, "parting_Al1–N6_Å": 1.95, "bonded": "Al to 2 Al and 2 Ni; N to 1 Al"}, "top": {"eV_against_the_top_on_the_structures_mesh": 0.0, "parting_Al1–N6_Å": 2.89, "bonded": "Al to 2 Al and 2 Ni; N to 1 Al"}, "after": {"eV_against_the_top_on_the_structures_mesh": -0.06, "parting_Al1–N6_Å": 3.34, "bonded": "Al to 2 Al and 2 Ni; N to 1 Al and 1 Ni"}}, "at_the_top": {"bonds_to_the_slab_Å": {"Al1–Ni(s)": [2.35, 2.4], "Al1–Al(s)": [2.69, 2.81], "N6–Al(s)": [1.96]}, "own_bonds_Å": {"C2–N6": 1.47, "N6–C7": 1.47, "Al1–H11": 1.59}, "bader_charge_e": 0.14, "bader_charges_e": {"Al1": 1.52, "C2": 0.3, "N6": -1.29, "C7": 0.3}, "work_function_eV": {"clean": 4.89, "with_it": 4.33}, "d_band_centre_of_the_bonded_atoms_when_clean_eV": -1.53, "largest_move_of_a_slab_atom_Å": 0.15, "wavenumbers_cm-1": "124i 102 126 142 162 216 249 252 277 312 333 406 468 494 895 1013 1063 1098 1112 1191 1377 1393 1403 1417 1430 1447 1851 2852 2873 2917 2927 2931 2948", "structure_Å": "Al1 0.00 0.00 1.78; C2 3.08 -0.04 2.71; H3 4.16 -0.12 2.94; H4 2.90 0.95 2.25; H5 2.52 -0.06 3.66; N6 2.65 -1.14 1.83; C7 2.71 -2.38 2.63; H8 2.05 -2.30 3.51; H9 2.40 -3.25 2.02; H10 3.74 -2.56 2.99; H11 0.00 0.01 3.37; Al(s) 1.74 -1.19 0.10; Al(s) -1.73 1.25 -0.04; Ni(s) -0.82 -1.12 -0.12; Ni(s) 0.78 1.18 -0.15"}}, "run_times": ["a search for a fragment's poses with the learned potential PET-MAD (75 atoms): 457 s on 16 vCPUs (AMD EPYC).", "a search for a step's saddles with the learned potential PET-MAD (75 atoms): 1,096 s on 16 vCPUs (AMD EPYC).", "rev-vdW-DF2 search for a saddle and its ends in our DFT code, with the learned potential PET-MAD choosing the steps (75 atoms): 676 s on 16 vCPUs (AMD EPYC).", "rev-vdW-DF2 relaxation of a slab in our DFT code (64 atoms): 23 s on 16 vCPUs (AMD EPYC).", "rev-vdW-DF2 single point on a slab in our DFT code, with a search for lower electronic states, 3 runs (64 to 75 atoms): 11 to 219 s each on 16 vCPUs (AMD EPYC).", "r²SCAN+rVV10 single point on a slab in our DFT code, with a search for lower electronic states, 2 runs (64 to 75 atoms): 71 to 116 s each on 16 vCPUs (AMD EPYC).", "optB88-vdW single point on a slab in our DFT code, with a search for lower electronic states, 2 runs (64 to 75 atoms): 18 to 46 s each on 16 vCPUs (AMD EPYC).", "RPBE single point on a slab in our DFT code, with a search for lower electronic states, 2 runs (64 to 75 atoms): 17 to 33 s each on 16 vCPUs (AMD EPYC).", "searches for saddles and their ends with a learned potential, and not DFT (75 atoms): 10 s on one shared H100.", "rev-vdW-DF2 force constants of an adsorbate by finite differences in our DFT code, 2 runs (75 atoms): 404 to 465 s each on 16 vCPUs (AMD EPYC)."]}